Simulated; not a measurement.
{"formula": "Na3GaS3", "space_group": "P2_1/c", "property": "orbital make-up of the electronic states", "method": {"name": "r²SCAN, with Löwdin's projections of the states", "program": "our DFT code", "known_error": "In our tests on 61 crystals, our DFT code and VASP agreed within 0.05 eV on a centre and 1 point on a share nine times in ten, but another choice of orbitals often changes a share by 10 to 60% of itself, and typically moves a centre by 0.1 eV, or by 0.3 for an early metal's d and 0.7 for a metal's p."}, "notes": ["Our DFT code projects the states on free atoms' orbitals, made orthogonal by Löwdin's method, and our own script averages over energy, so counts and shares are approximate.", "A shell's centre is the mean energy of the middle 80% of its filled states, over all its element's atoms, and its marks are the means around their 10% and 90% points. Its count includes its share of the bonds, so a formally empty shell has one too.", "Energies are from the valence-band top, and states are counted down to −17 eV. A shell may have gaps between its marks, so its centre is a mean and needn't be a level. Weight in a distant band can pull a mark far out, and the centre too.", "The shares of the highest filled and the lowest empty state are means over any states that are degenerate with them. Those within 0.3 eV can differ, since a flatter band nearby can outweigh that state.", "The remaining notes are on the crystal's structure and ground state.", "The gap in r²SCAN is typically 20 to 30% too narrow, by our tests."], "caution": "Some of these results are doubtful; see the notes after them.", "structure": {"cell": {"a": 7.17, "b": 6.903, "c": 14.47, "beta": 118.94}, "sites": [["Na", "4e", 0.0672, 0.0365, 0.29], ["Na", "4e", 0.2722, 0.5044, 0.6104], ["Na", "4e", 0.3076, 0.0043, 0.6012], ["Ga", "4e", 0.332, 0.6416, 0.4168], ["S", "4e", 0.0491, 0.7447, 0.9258], ["S", "4e", 0.3431, 0.7417, 0.2725], ["S", "4e", 0.3538, 0.1969, 0.9302]], "relaxed_in": "r²SCAN", "starting_structure": "a calculated one from the Materials Project"}, "values": {"filled_shells": {"Ga 4s": {"electrons_per_atom": 0.9, "centre_eV": -7.06, "lower_mark_eV": -12.6, "upper_mark_eV": -4.6}, "Ga 4p": {"electrons_per_atom": 1.8, "centre_eV": null, "lower_mark_eV": null, "upper_mark_eV": -1.7}, "S 3p": {"electrons_per_atom": 5.0, "centre_eV": -1.22, "lower_mark_eV": -3.6, "upper_mark_eV": -0.2}}, "shares_within_0.3_eV_of_the_valence_band_top_percent": {"S 3p": 98, "the rest": 2}, "shares_within_0.3_eV_of_the_conduction_band_bottom_percent": {"S 3p": 12, "Ga 4s": 11, "the rest": 77}, "shares_of_the_highest_filled_state_percent": {"S 3p": 99, "the rest": 1}, "shares_of_the_lowest_empty_state_percent": {"Ga 4s": 10, "S 3p": 7, "the rest": 83}}, "ground_state": {"method": "r²SCAN", "program": "our DFT code", "energy_above_hull_meV_per_atom": 0, "magnetic_order": "none"}, "notes_on_the_results": {"notes": ["Part of Ga 4p lies far down, among the s bands, which pull its lower mark down to −11.4 eV, and can pull its centre too, which comes out at −5.46 eV, so neither is given as a value.", "The rest of the states lies in shells that aren't named, such as most elements' outer s, or in no orbital, as between the atoms. At the conduction-band bottom it is so large that the named shells are a poor description. Most metals' empty p shells aren't projected on, so their neighbours' counts and shares take in part of that weight."]}, "run_times": {"this_property": ["Our DFT code, r²SCAN single point with density of states (28 atoms, 48 k-points, 320-point k-mesh for the density of states): 72 s on 16 vCPUs (AMD EPYC)."]}}